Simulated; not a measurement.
{"formula": "AgMnInTe3", "space_group": "Cm", "property": "surface energy and band edges", "of": {"face": "(0 0 1)", "terminations": ["Ag, with Te at 0.58 Å beneath it as cut", "Te, with In at 0.37 Å beneath it as cut"]}, "method": {"name": "r²SCAN+rVV10 on a slab", "program": "dft"}, "notes": ["The cut breaks 5.9 Ag–Te (2.76 Å) and 3.0 In–Te (2.80 Å) bonds per nm², for the two new faces together.", "The slab's two sides differ, so its energy and stress are their means, and any pair of numbers is in the order of the terminations.", "The slab is bare and stoichiometric. A learned potential (PET-OMat) chose its cut.", "The values leave out spin–orbit coupling.", "The remaining notes are on the crystal's structure and ground state.", "Without a U, the gap in r²SCAN+rVV10 of a compound with moments on an open d shell can be several times too narrow.", "r²SCAN+rVV10 can choose the wrong magnetic order, or give one to a crystal that really has none."], "caution": "Some of these results are doubtful; see the notes after them.", "values": {"mean_surface_energy_J_per_m2": null, "ionisation_energy_eV": null, "electron_affinity_eV": null}, "structure": {"cell": {"a": 14.939, "b": 4.511, "c": 6.404, "beta": 115.21}, "sites": [["Ag", "2a", 0, 0, 0], ["Mn", "2a", 0.3362, 0, 0.3369], ["In", "2a", 0.6657, 0, 0.6827], ["Te", "2a", 0.17, 0, 0.4168], ["Te", "2a", 0.4946, 0, 0.7472], ["Te", "2a", 0.8357, 0, 0.1008]], "relaxed_in": "r²SCAN+rVV10", "starting_structure": "a calculated one, made by putting other elements into a structure from the Materials Project or the Crystallography Open Database and relaxing it with the learned potential PET-OMat", "slab": {"atoms": 36, "thickness_A": 17.4, "surface_cell": {"a": 7.8, "b": 9.02, "gamma": 106.8}}}, "ground_state": {"method": "r²SCAN+rVV10", "program": "dft", "energy_above_hull_meV_per_atom": 21, "magnetic_order": "antiferromagnetic"}, "notes_on_the_results": {"notes": ["As cut, the slab has an electric field inside, from a polar cut or from charge that passes between its sides, and it wasn't relaxed. Another termination of this face needn't have one. Such a field tilts a slab's levels, and makes its energy depend on its thickness. So its figures are unreliable, and none is given as a value."], "on_the_method": {"known_error": "None applies, since it gives no value."}}, "run_times": {"this_property": ["The learned potential PET-OMat, first guess at the structure, which DFT may not use (12 atoms): 10 s on 4 vCPUs (AMD EPYC).", "The learned potential PET-OMat, screening and relaxations of candidate slabs, 5 runs (at most 96 atoms): from 45 s (1 face) to 6.8 min (15 faces) on 16 vCPUs, summing to 12 min.", "r²SCAN+rVV10 relaxation in a fixed cell, 2 runs (4 k-points, spin-polarised, cell with vacuum): 2.3 min (60 atoms, 6 steps) and 8.9 min (96 atoms, 7 steps) on 16 vCPUs (AMD EPYC).", "r²SCAN+rVV10 single point, 30 runs (spin-polarised): from 15 s (12 atoms, 80 k-points) to 13 min (72 atoms, 36 k-points, cell with vacuum) on 16 vCPUs, summing to 87 min.", "r²SCAN+rVV10 single point with band energies, 3 runs (spin-polarised): from 10 s (12 atoms, 24 k-points, bands at 1 k-point) to 12 min (96 atoms, 10 k-points, bands at 11 k-points, cell with vacuum) on 16 vCPUs (AMD EPYC), summing to 13 min.", "HSE06 single point with band energies (12 atoms, 24 k-points, bands at 3 k-points, spin-polarised): 64 s on 16 vCPUs (AMD EPYC).", "PBEsol+U single point (12 atoms, 8 k-points, spin-polarised): 11 s on 4 vCPUs (AMD EPYC).", "HSE06 single point (12 atoms, 24 k-points, spin-polarised): 8.5 min on 16 vCPUs (AMD EPYC).", "HSE06 single point (60 atoms, 3 k-points, spin-polarised, cell with vacuum): 8.8 min on 16 vCPUs (AMD EPYC).", "Together these used 37 vCPU-hours.", "These runs were for 9 cuts of its faces together."]}}